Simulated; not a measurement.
{"title": "Diffusion of Zn through ZrN, by N vacancies", "series": ["Guests in ZrN, on the N site", "Zn in conducting nitrides, on a non-metal's site"], "method": "Plane-wave PAW DFT in our DFT code, in a neutral periodic cell of the ideal crystal, of fixed size, at 0 K, with no zero-point energy or spin–orbit coupling. The learned potential PET-OMat-S 1.0 proposed starting structures, and gives none of the values. r²SCAN relaxed them with quicker settings: a 2×2×2 k-mesh, a smearing of 0.2 eV, coarser grids, larger cores for a host's late metals, and plane waves that fade out around 390 eV. r²SCAN's energies are single points at those structures, on a 6×6×6 mesh (interpolated from a coarser one) with that cutoff at 510 eV and a search for lower electronic and magnetic states, and are extrapolated from a smearing of 0.1 eV to none. PBEsol, RPBE and optB86b-vdW gave single points on the coarse mesh, with spin only where r²SCAN has moments and with those structures stretched to each one's own lattice, and take r²SCAN's correction for the mesh.", "search": "The potential found 4 forms and tried 46 paths between them. r²SCAN then made 5 relaxations, screened the saddles that could matter by single points, and made 2 climbing-image elastic bands, from bent starts. No saddle's vibrations were calculated. The search allows one vacancy, within 5.9 Å of the guest, and at most one host atom on a wrong site, so it leaves out clusters of vacancies. This is diffusion through the perfect lattice, while in a real film grain boundaries are often much faster.", "definitions": "The migration barrier is the highest saddle of the lowest path found on which the guest can travel without end, over the defect's lowest form. The pair has to travel as a whole, so the vacancy must also get round the guest, or leave it and come back. A binding energy is positive where the two attract. The activation energies are the highest saddle over the lone guest on its site, with and without the cost of making the vacancy, and hold at low temperature while few guests are paired. But where a vacancy costs less than the binding energy, most guests on these sites are paired in equilibrium, so the one with equilibrium vacancies counts from the pair, and equals the migration barrier. Clusters aren't allowed for. A guest that prefers another sort of site has to pay that difference too. A removed host atom goes to a reservoir at either of two limits. Each is where the host meets that pure element (hexagonal close-packed Zr; N₂ gas) or, if that comes first, where the other element's vacancies cost nothing. Each method has its own limits, which are named as in r²SCAN. These are outer bounds, which ignore antisites, the host's other compounds and any that the guest would form. A relaxation volume is by how much the defect would swell a free crystal, and directions are on the conventional cell's three axes.", "known_errors": "Against measurements, the main method's activation energies with equilibrium vacancies, taken at a pure element's chemical potential or midway between the two and not at these records' narrower limits, were 51% off on average (2.25 eV, and at worst 101% too high, for Mo in MoSi₂) for 10 cases in TiC, ZrC, NbC, NiAl, MoSi₂, TiSi₂, CoSi₂ and TiN, and 9 were too high. That misses our mark for the values. The other functionals erred alike. The cell's size and the search's limits explain a part. The rest, which wasn't tested, is probably that real samples are off stoichiometry, and diffuse by clusters of defects or along boundaries. So diffusion in a real film may be many decades faster. The barrier wasn't checked apart from the other terms. In tests, a final mesh 1.6 times as dense moved 9 barriers by 0.01 eV on average (0.4% of their size, and 0.03 eV at most), and 21 vacancies' formation energies by 0.03 eV on average (1.4% of their size, and 0.13 eV at most). Cells of twice the size moved 14 barriers by 0.09 eV on average (3.0% of their size, and 0.39 eV at most), and 12 vacancies' formation energies by 0.07 eV on average (2.3% of their size, and 0.29 eV at most). VASP in our DFT code's place moved 7 barriers by 0.01 eV on average (0.3% of their size, and 0.02 eV at most), and 4 vacancies' formation energies by 0.01 eV on average (0.3% of their size, and 0.02 eV at most). The search can miss a lower path or form. Of 53 routes that a test searched again, twice as hard and with other potentials, 4 ended with a saddle or a resting form over 0.1 eV lower, and 2 with one that much higher, by up to 23% of the barrier. Binding energies are less sure in proportion. The denser mesh moved 7 of them by 0.03 eV on average (9% of their size, and 0.06 eV at most), and the larger cells moved 10 by 0.04 eV (10%, and 0.14 eV at most).", "host": {"name": "ZrN", "structure": "rock salt", "space_group": "Fm-3m (225)", "r²SCAN lattice constants, Å": [4.586, 4.586, 4.586], "r²SCAN bulk modulus, GPa": 262, "supercell": "128 sites, at least 12.97 Å from their images", "formation energy, eV per atom": {"r²SCAN": -1.94, "PBEsol": -1.94, "RPBE": -1.54, "optB86b-vdW": -1.95}, "r²SCAN mean Bader charges, e": {"Zr": 1.98, "N": -1.98}, "r²SCAN chemical potentials, in eV from the pure elements'": {"Zr-rich (where N vacancies cost nothing)": {"Zr": -0.4, "N": -3.48}, "N-rich (where Zr vacancies cost nothing)": {"Zr": -2.62, "N": -1.26}}}, "values": {"migration barrier, eV": {"r²SCAN": 3.13, "PBEsol": 3.06, "RPBE": 2.85, "optB86b-vdW": 3.09}, "vacancy's formation energy, eV": {"against pure N": {"r²SCAN": 3.48, "PBEsol": 3.4, "RPBE": 2.63, "optB86b-vdW": 3.5}, "Zr-rich (where N vacancies cost nothing)": {"r²SCAN": 0.0, "PBEsol": 0.0, "RPBE": 0.0, "optB86b-vdW": 0.0}, "N-rich (where Zr vacancies cost nothing)": {"r²SCAN": 2.22, "PBEsol": 2.97, "RPBE": 1.97, "optB86b-vdW": 2.82}}, "activation energy with equilibrium vacancies, eV": {"Zr-rich (where N vacancies cost nothing)": {"r²SCAN": 3.13, "PBEsol": 3.06, "RPBE": 2.85, "optB86b-vdW": 3.09}, "N-rich (where Zr vacancies cost nothing)": {"r²SCAN": 5.18, "PBEsol": 5.88, "RPBE": 4.67, "optB86b-vdW": 5.75}}, "binding energy of the lowest pair, eV": {"r²SCAN": 0.17, "PBEsol": 0.15, "RPBE": 0.15, "optB86b-vdW": 0.16}, "activation energy at a fixed concentration of vacancies, eV": {"r²SCAN": 2.96, "PBEsol": 2.91, "RPBE": 2.7, "optB86b-vdW": 2.93}, "r²SCAN binding energy of a pair 5.62 Å apart, partly with the quicker settings, eV": 0.02, "the path's highest hop that moves the guest": {"in which": "the guest moves 3.1 Å", "its top over the lowest pair, eV": {"r²SCAN": 3.09, "PBEsol": 3.03, "RPBE": 2.85, "optB86b-vdW": 3.02}}, "directions": "That barrier is for travel in all three dimensions.", "agreement": "r²SCAN, PBEsol, RPBE and optB86b-vdW put the migration barrier from 2.85 to 3.13 eV, a spread of 9% of r²SCAN's value."}, "rates": {"about": "Each is log₁₀ of a rate in s⁻¹, as ν exp(−E/kT) with that functional's energy. ν is 16 THz, the frequency in a sine-shaped well of the limiting hop's r²SCAN height, length and mass. That leaves out the entropy and the number of equivalent hops, which can add two or more decades, and an error of 0.1 eV is 0.75 decades at 400 °C.", "one pair's passages over the highest saddle": {"100 °C": {"r²SCAN": -29.1, "PBEsol": -28.2, "RPBE": -25.2, "optB86b-vdW": -28.6}, "400 °C": {"r²SCAN": -10.2, "PBEsol": -9.7, "RPBE": -8.1, "optB86b-vdW": -10.0}, "800 °C": {"r²SCAN": -1.5, "PBEsol": -1.2, "RPBE": -0.2, "optB86b-vdW": -1.3}}}, "the lowest form, in r²SCAN": {"form": "The guest is on a site of N, 0.01 Å from its centre. Empty site: N (4.6 Å from the guest).", "guest's nearest atoms' distances, Å": {"Zr": [2.42, 2.44, 2.44, 2.45, 2.45, 2.45]}, "guest's Bader charge, e": -1.56, "guest's Bader volume, Å³": 17.7, "guest's moment, μB": 0.0, "relaxation volume, Å³": 12.7, "atoms around the guest (x y z from it, Å)": "Zr 2.42 0.00 0.00; Zr -0.01 -2.44 0.00; Zr -0.01 0.00 -2.44; Zr -0.01 0.00 2.45; Zr -0.01 2.45 0.00; Zr -2.45 0.00 0.00; N 2.30 -2.32 0.00; N 2.30 0.00 -2.32; N 2.30 0.00 2.32; N 2.30 2.33 0.00; N -0.01 -2.32 -2.32; N -0.01 -2.32 2.32; N -0.01 2.32 -2.32; N -0.01 2.32 2.32; N -2.34 0.01 -2.33; N -2.34 -2.33 0.00; N -2.34 0.00 2.33; N -2.34 2.33 0.00"}, "the highest saddle, in r²SCAN": {"on a hop in which": "an atom of N moves 1.99 Å", "that atom's nearest atoms' distances, Å": {"Zn": [1.99], "Zr": [2.02, 2.08, 2.1]}, "guest's nearest atoms' distances, Å": {"N": [1.99], "Zr": [2.44, 2.48, 2.48, 2.49, 2.49, 2.5]}, "guest's Bader charge, e": -1.13, "guest's Bader volume, Å³": 16.2, "guest's moment, μB": 0.0, "relaxation volume, Å³": 18.9, "atoms around the guest (x y z from it, Å)": "N 1.31 0.56 1.39; Zr -0.01 2.44 -0.13; Zr -2.48 0.00 -0.09; Zr -0.10 -2.48 -0.12; Zr 2.48 0.00 -0.24; Zr -0.26 -0.09 2.48; Zr -0.06 -0.01 -2.50; N 2.25 -2.32 -0.10; N -0.09 -2.34 2.23; N -2.39 2.31 -0.10; N -2.47 -0.04 2.25; N -2.39 -2.33 -0.09; N 2.33 2.39 -0.20; N -0.06 2.32 -2.41; N -0.05 -2.33 -2.41; N 2.28 -0.02 -2.47; N -2.37 -0.01 -2.40"}, "path": {"about": "Energies here are r²SCAN's with the quicker settings, over form A, which is the lowest with the final ones. These hops can be repeated without end, and each round advances the guest by 1.62 Å along [1 0 -1] on average.", "forms": {"A": {"energy, eV": 0.0, "form": "The guest is on a site of N, 0.01 Å from its centre. Empty site: N (4.6 Å from the guest)."}, "B": {"energy, eV": 0.11, "form": "The guest is on a site of N, 0.07 Å from its centre. Empty site: N (3.2 Å from the guest)."}, "C": {"energy, eV": 2.7, "form": "The guest is on a site of N, 0.03 Å from its centre. Empty or shared sites: N (3.2 Å from the guest), N (3.2 Å from the guest). An atom of N lies off the sites, 1.93 Å from the guest."}}, "hops": [{"from": "B", "to": "C", "in which": "an atom of N moves 1.99 Å", "top, eV": 3.16}, {"from": "C", "to": "B", "in which": "an atom of N moves 1.99 Å", "top, eV": 3.16}, {"from": "B", "to": "B", "in which": "the guest moves 3.1 Å", "top, eV": 3.14}]}, "run_times": ["r²SCAN relaxation of the perfect supercell, in our DFT code (128 atoms): 57 s on 16 vCPUs (AMD EPYC).", "r²SCAN single points at the full cutoff, on the fine mesh with a search for lower electronic states, and on the coarse mesh, in our DFT code, 6 runs (127 to 128 atoms): 638 to 2,888 s each on 16 vCPUs (AMD EPYC, Intel Xeon).", "single points in PBEsol, RPBE, optB86b-vdW, in our DFT code, 4 runs (127 to 128 atoms): 121 to 3,153 s each on 8 vCPUs (AMD EPYC, Intel Xeon).", "relaxations of a reference crystal or molecule in each functional, in our DFT code, 8 runs (2 atoms): 6 to 15 s each on 8 vCPUs (AMD EPYC).", "a search for forms and paths with the learned potential PET-OMat-S 1.0, which only proposes structures (127 atoms): 425 s on 8 vCPUs (Intel Xeon).", "a stretch of the search for the lowest path, which is many r²SCAN relaxations and elastic bands, in our DFT code (127 atoms): 1,634 s on 16 vCPUs (Intel Xeon).", "a search for single sites' forms with the learned potential PET-OMat-S 1.0, which only proposes structures, 2 runs (127 to 128 atoms): 155 to 353 s each on 4 vCPUs (AMD EPYC).", "r²SCAN relaxations of one site, in our DFT code, 2 runs (127 to 128 atoms): 57 to 99 s each on 8 vCPUs (AMD EPYC)."]}